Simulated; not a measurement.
{"formula": "TeSe2O6", "space_group": "R3", "property": "lattice thermal conductivity", "of": {"temperature_K": 300}, "method": {"name": "harmonic phonons by finite displacements in r²SCAN+rVV10", "program": "Our DFT code for the forces and phonopy 4.13 for the interpolation, with our own scripts for the force constants and sums", "known_error": "In our tests of r²SCAN, 11 of 136 crystals with a measured structure had an imaginary mode, and in 7 crystals whose lowest mode was at 20i to 73i cm⁻¹, VASP's lay within 9 cm⁻¹ of it."}, "notes": ["Wavevectors q are in the reciprocal axes of the conventional cell.", "The values leave out spin–orbit coupling.", "The remaining notes are on the crystal's structure and ground state.", "The gap in r²SCAN+rVV10 is typically 20 to 30% too narrow, by our tests.", "With spin–orbit coupling a gap in r²SCAN+rVV10 is usually too narrow, so it needn't be nearer the real one than the gap without."], "caution": "Some of these results are doubtful; see the notes after them.", "values": {"conductivity_W_per_m_K": null}, "structure": {"cell": {"a": 5.047, "c": 18.81}, "sites": [["Te", "3a", 0, 0, 0], ["Se", "3a", 0, 0, 0.2242], ["Se", "3a", 0, 0, 0.4431], ["O", "9b", 0.0334, 0.6808, 0.9293], ["O", "9b", 0.0342, 0.3524, 0.0712]], "relaxed_in": "r²SCAN+rVV10", "starting_structure": "a calculated one from the Alexandria database"}, "ground_state": {"method": "r²SCAN+rVV10", "program": "our DFT code", "energy_above_hull_meV_per_atom": 113, "magnetic_order": "none"}, "notes_on_the_results": {"notes": ["No conductivity was calculated, since the Boltzmann equation needs every phonon to be real.", "There are imaginary modes at 4 of the 4 wavevectors that were calculated. The lowest calculated mode is 155i cm⁻¹ at q = (0, 1/2, 1). It has 65% of its kinetic energy on O, 19% on Se and 16% on Te. O moves furthest. So the crystal would distort at 0 K, unless zero-point motion prevents it. Heat can make such a structure stable, which harmonic phonons can't show.", "The remaining notes are on the crystal's structure and ground state.", "Another structure of this formula, one from OQMD in space group P2_1/c, whose strongest bonds, judged by their lengths, form a three-dimensional network, lies 34 meV per atom below the crystal."]}, "run_times": {"this_property": ["Our DFT code, r²SCAN+rVV10 single point (9 atoms, 200 k-points): 11 s on 4 vCPUs (AMD EPYC).", "Our DFT code, r²SCAN+rVV10 single point, 81 runs: from 7 s (9 atoms, 200 k-points) to 16 s (18 atoms, 100 k-points) on 16 vCPUs (AMD EPYC), summing to 16 min.", "Our DFT code, r²SCAN DFPT permittivity and Born charges with their ground state (9 atoms, 128 k-points, further k-points of its own for the field's response): 14 s on 16 vCPUs (AMD EPYC).", "phonopy, phonon spectrum and thermal properties from given force constants (9 atoms): 4 s on 4 vCPUs (AMD EPYC).", "phonopy, phonon density of states from given force constants (9 atoms): 2 s on 4 vCPUs (AMD EPYC).", "Together these used 4.4 vCPU-hours."]}}